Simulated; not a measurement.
{"formula": "Mg3Pd4In", "space_group": "I4/mmm", "property": "surface energy and work function", "of": {"face": "(0 0 1)", "terminations": ["2 Pd, with 2 Mg at 1.58 Å beneath it as cut", "MgIn, with 2 Pd at 1.62 Å beneath it as cut"]}, "method": {"name": "r²SCAN on a slab", "program": "dft", "known_error": "In our r²SCAN tests, work functions were 0.2 eV too low on average and up to 0.7 (37 faces of 16 crystals), and five elements' mean surface energies within 21% of measurement; compounds' are untested."}, "notes": ["The surface stress is rough: in our test on one face of a metal, it went from 0.8 to 1.9 N/m with the mesh and the thickness.", "The slab's two sides differ, so its energy and stress are their means, and any pair of numbers is in the order of the terminations.", "The slab is bare and stoichiometric. A learned potential (PET-OMat) chose its cut and starting positions, from which r²SCAN relaxed it, with its middle held. A reconstruction may have been missed, and no other thickness was tried."], "structure": {"cell": {"a": 4.498, "c": 12.781}, "sites": [["Mg", "2a", 0, 0, 0], ["Mg", "4e", 0, 0, 0.2493], ["Pd", "8g", 0, 0.5, 0.1267], ["In", "2b", 0, 0, 0.5]], "relaxed_in": "r²SCAN", "starting_structure": "a calculated one from the Alexandria database", "slab": {"atoms": 16, "thickness_A": 12.8, "surface_cell": {"a": 4.5, "b": 4.5, "gamma": 90.0}}}, "values": {"mean_surface_energy_J_per_m2": 1.56, "work_function_eV": [4.44, 3.63], "mean_tensile_surface_stress_averaged_over_directions_N_per_m": 1.5, "outer_atoms_move_out_from_slab_middle_A": [{"Pd": -0.15}, {"Mg": -0.07, "In": 0.03}]}, "ground_state": {"method": "r²SCAN", "program": "dft", "energy_above_hull_meV_per_atom": 4, "magnetic_order": "none"}, "notes_on_the_results": {"notes": ["The cut breaks 19.8 Mg–Pd (2.77 Å), 19.8 Pd–In (2.77 Å), 9.9 Pd–Pd (3.24 Å), 4.9 Mg–In (3.20 Å) and 4.9 Mg–Mg (3.19 Å) bonds per nm², for the two new faces together.", "Another cut of this face gives 1.52 J/m²."]}, "run_times": {"this_property": ["The learned potential PET-OMat, first guess at the structure, which DFT may not use (8 atoms): 9 s on 4 vCPUs (AMD EPYC).", "The learned potential PET-OMat, screening and relaxations of candidate slabs, 3 runs (at most 112 atoms): from 36 s (1 face) to 3.1 min (14 faces) on 16 vCPUs (AMD EPYC), summing to 4.7 min.", "r²SCAN relaxation in a fixed cell, 5 runs (cell with vacuum, 4 steps): from 20 s (16 atoms, 81 k-points) to 96 s (48 atoms, 30 k-points) on 16 vCPUs, summing to 3.5 min.", "r²SCAN single point, 7 runs: from 22 s (32 atoms, 81 k-points, cell with vacuum) to 1.8 min (8 atoms, 2,349 k-points) on 16 vCPUs, summing to 5.8 min.", "r²SCAN single point, 3 runs: from 59 s (16 atoms, 169 k-points, cell with vacuum) to 80 s (8 atoms, 1,859 k-points) on 4 vCPUs, summing to 3.5 min.", "Together these used 4.0 vCPU-hours.", "These runs were for 5 cuts of its faces together."]}}